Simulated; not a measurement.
{"material": "amorphous SiO₂", "defect": "Bi in place of Si", "method": "These results are calculated by density functional theory, in the hybrid HSE06 unless a key names another functional. The film is modelled by 6 periodic cells, with no surface, which were chosen from 12 for a low energy, a wide gap and few dangling bonds. First the learned potential PET-MAD-S 1.6 quenched them from the melt at about 80 K/ps, with springs to keep hot anions from pairing. r²SCAN then aged each by keeping whichever of over 100 local disturbances lowered it, and r²SCAN+rVV10 relaxed it to zero stress. Plain r²SCAN then relaxed its atoms once more. Each site is a random Si atom of a cell. The film only relaxes about the defect, and isn't melted or annealed with it, so an impurity that was there during growth may be bonded otherwise. Our plane-wave PAW DFT code relaxed each charge at fixed volume and spin, first in r²SCAN (500 eV) from distorted starts and from the neighbouring charges' structures, and then in HSE06 (450 eV) from the best of those, at the k-point (¼, ¼, ¼), with Γ too for the band edges. Spin–orbit coupling and zero-point motion are left out. Charged cells have Kumagai and Oba's correction, and vertical levels that of Gake et al., both in our own code, with the film's dielectric constants from perturbation theory in r²SCAN, at Γ in one to three of its cells.", "known_error": "In our tests, mostly on vacancies, H and main-group guests in oxides and nitrides, a site's thermodynamic level in HSE06 moved by 0.05 eV in VASP at the same structures (root mean square), by 0.2 in a cell four times as large, and by 0.2 with 60% more starts, which moved a mean of six sites by 0.1. Most hardly moved, and a few by 1 eV or more. Those starts moved HSE06's vertical levels by 0.4 eV, and formation energies in both HSE06 and r²SCAN by 0.2, apart from two sites in Si₃N₄. Where we compared them, HSE06's gaps of such cells lay from about 1.5 eV under measured ones (SiO₂ and AlN) to about 1 over (Nb₂O₅), so whether a level near an edge is in a real film's gap isn't settled.", "check_against_measurements": "In HSE06, eleven vertical levels in amorphous oxides were 0.9 eV from measured absorption, photoemission and detrapping energies (root mean square), which misses our bar of 0.6, though an absorption also has the attraction that these leave out. The error in a change was 1.2 eV, against 2.1 for predicting none. HSE06's thermodynamic levels in two silicate glasses failed against redox potentials in melts: under 80% of pairs were in order, and changes were worse than predicting none. A melt compensates each charge and these cells don't, and the errors follow the defect's charge, by about 1 eV for each unit.", "warnings": ["Some of these results are doubtful; see the notes after them."], "definitions": "A level is the Fermi level at which two relaxed charges are equal in energy, whatever barrier lies between them. A vertical level keeps the atoms of its first charge, and has no attraction between electron and hole. Each method's edges are its own highest filled and lowest empty levels of the same cell with nothing added. They can be tail states, and they and the film's own traps can lie on the miscoordinated atoms that a fast quench leaves. U is the level at which a charge gains an electron less that at which it loses one. It is given only at sites where every carrier is on or beside the defect, and the spin on the Bi changes in both steps with no bond between anions made or broken, so its mean needn't be the difference of the mean levels. A carrier counts as spread if under about half of it lies in a sphere of 15 atoms' volume. So small a cell can't hold a shallow, hydrogen-like state. A state with no unpaired electron is spin-restricted. Each method has its own state of each charge, which is the lowest that it found, except that one with a spread carrier has to be 0.7 eV lower to count, and one with a carrier trapped elsewhere 0.5 eV. Charges that weren't tried can be lower, as the film itself can trap further carriers. A bond is any contact within 0.45 Å of the covalent radii's sum that no third atom bridges at over 80°. Formation energies have the Fermi level at the method's own valence edge, and exchange atoms with rhombohedral Bi and Si. They leave out what the glass itself gained, where undoing the defect shows a gain. If the Bi held all the change, its formal valence would be the charge plus 4. An atom's spin or share is that in its Voronoi cell.", "charges_tried": ["+1", "0", "−1", "−2"], "site": "1 of 6", "place_angstrom": [7.53, 11.69, 10.82], "bonds_of_the_Si_that_was_there_in_r2scan": "O at 1.60, O at 1.61, O at 1.62, O at 1.64 Å", "the_host_cells_atoms_by_number_of_bonds_in_r2scan": {"O": {"2": 72}, "Si": {"4": 36}}, "structure_before_relaxing_made_from_the_r2scan_host": {"lattice_angstrom": [[11.376, -0.183, 0.083], [-0.183, 11.779, 0.377], [0.083, 0.377, 11.96]], "positions_angstrom": {"O1": [1.97, 9.82, 11.91], "O2": [2.3, 9.64, 4.19], "O3": [10.48, 2.21, 10.49], "O4": [1.3, 4.61, 3.98], "O5": [5.87, 3.27, 6.01], "O6": [4.55, 8.43, 3.78], "O7": [4.61, 11.02, 4.01], "O8": [11.03, 9.3, 10.87], "O9": [1.16, 7.24, 3.78], "O10": [1.61, 10.75, 9.49], "O11": [3.93, 6.27, 11.7], "O12": [4.97, 10.13, 6.44], "O13": [10.45, 5.49, 7.13], "O14": [9.49, 6.19, 12.12], "O15": [6.29, 6.56, 4.25], "O16": [8.74, 8.62, 4.32], "O17": [3.85, 6.69, 9.14], "O18": [0.23, 9.35, 2.57], "O19": [5.28, 1.68, 1.22], "O20": [6.49, 10.69, 10.13], "O21": [9.2, 9.83, 6.56], "O22": [8.81, 4.47, 2.39], "O23": [4.32, 10.02, 8.95], "O24": [0.41, 2.1, 4.07], "O25": [6.4, 5.69, 6.76], "O26": [2.71, 11.08, 7.15], "O27": [5.01, 6.68, 1.91], "O28": [6.47, 3.86, 8.61], "O29": [10.86, 10.85, 0.69], "O30": [0.01, 9.15, 5.22], "O31": [6.12, 5.9, 10.27], "O32": [1.33, 6.48, 8.06], "O33": [1.57, 1.25, 7.79], "O34": [4.58, 4.18, 1.63], "O35": [8.68, 10.7, 11.4], "O36": [2.53, 0.57, 12.23], "O37": [7.26, 2.81, 3.79], "O38": [0.4, 1.68, 1.44], "O39": [8.39, 0.94, 9.36], "O40": [8.34, 3.88, 6.79], "O41": [9.13, 7.06, 2.36], "O42": [0.98, 3.34, 6.29], "O43": [11.14, 4.56, 11.08], "O44": [3.51, 9.99, 1.9], "O45": [5.22, 8.38, 10.73], "O46": [10.27, 3.97, 5.01], "O47": [10.62, 11.44, 3.35], "O48": [2.98, 8.46, 7.41], "O49": [6.85, 8.41, 2.46], "O50": [8.49, 4.7, 10.19], "O51": [8.59, 6.02, 5.35], "O52": [1.84, 8.19, 9.87], "O53": [10.85, 8.11, 7.69], "O54": [10.34, 6.46, 9.56], "O55": [6.0, 0.86, 5.24], "O56": [10.48, 1.89, 7.87], "O57": [2.49, 5.82, 1.98], "O58": [6.36, 3.37, 11.1], "O59": [7.77, 2.43, 1.17], "O60": [2.82, 2.29, 1.79], "O61": [9.56, 1.97, 2.91], "O62": [0.11, 10.85, 7.28], "O63": [9.08, 9.69, 2.03], "O64": [10.58, 11.65, 9.97], "O65": [0.95, 3.55, 8.92], "O66": [7.04, 0.82, 11.59], "O67": [11.23, 5.51, 2.11], "O68": [4.67, 2.54, 3.69], "O69": [4.29, 10.86, 11.42], "O70": [7.08, 10.49, 5.05], "O71": [1.66, 2.88, 11.32], "O72": [7.17, 8.11, 6.27], "Si73": [8.43, 8.43, 2.76], "Si74": [10.99, 1.27, 2.9], "Si75": [2.52, 7.44, 8.6], "Si76": [9.83, 5.47, 10.72], "Si77": [10.29, 10.69, 11.25], "Si78": [1.83, 1.63, 0.7], "Si79": [5.08, 9.95, 10.34], "Si80": [6.75, 4.14, 7.05], "Si81": [5.96, 2.37, 4.67], "Si82": [9.43, 4.84, 6.08], "Si83": [3.73, 9.78, 3.46], "Si84": [5.6, 11.08, 5.29], "Si85": [8.33, 2.94, 2.59], "Si86": [7.11, 6.62, 5.65], "Si87": [11.09, 6.58, 8.14], "Si88": [2.96, 10.51, 0.49], "Si89": [1.41, 11.43, 8.04], "Si90": [4.35, 2.66, 2.11], "Si91": [10.75, 9.39, 6.72], "Si92": [0.4, 3.38, 10.44], "Si93": [3.75, 9.9, 7.46], "Si94": [4.8, 6.82, 10.46], "Si95": [0.4, 3.55, 4.8], "Si96": [1.25, 9.54, 10.5], "Si97": [0.92, 8.83, 3.95], "Si98": [9.98, 1.26, 9.28], "Si99": [6.57, 1.88, 0.26], "Si100": [9.66, 5.68, 1.75], "Si101": [1.19, 5.85, 2.94], "Si102": [0.66, 2.57, 7.66], "Si103": [8.03, 9.31, 5.59], "Si104": [5.67, 7.51, 3.1], "Si105": [10.56, 10.31, 2.19], "Si106": [3.94, 5.63, 1.33], "Si107": [6.88, 4.48, 10.05], "Bi108": [7.53, 11.69, 10.82]}}, "gap_in_hse06_ev": 7.56, "gap_in_r2scan_ev": 6.42, "levels": [{"charges": "+1/0", "above_valence_edge_in_hse06_ev": 1.66, "below_conduction_edge_in_hse06_ev": 5.9, "above_valence_edge_in_r2scan_ev": 0.72}, {"charges": "0/−1", "above_valence_edge_in_hse06_ev": 2.73, "below_conduction_edge_in_hse06_ev": 4.83, "above_valence_edge_in_r2scan_ev": 1.94}, {"charges": "−1/−2", "above_valence_edge_in_hse06_ev": 6.96, "below_conduction_edge_in_hse06_ev": 0.61, "above_valence_edge_in_r2scan_ev": 5.92}], "vertical_levels": [{"from_charge": "+1", "to_charge": "0", "above_valence_edge_in_hse06_ev": 3.09, "below_conduction_edge_in_hse06_ev": 4.47}, {"from_charge": "0", "to_charge": "+1", "above_valence_edge_in_hse06_ev": 0.21, "below_conduction_edge_in_hse06_ev": 7.36}, {"from_charge": "0", "to_charge": "−1", "above_valence_edge_in_hse06_ev": 4.3, "below_conduction_edge_in_hse06_ev": 3.26}, {"from_charge": "−1", "to_charge": "−2", "above_valence_edge_in_hse06_ev": 8.61, "below_conduction_edge_in_hse06_ev": -1.05, "notes_on_hse06": ["Here it lies within the conduction band."]}, {"from_charge": "−2", "to_charge": "−1", "above_valence_edge_in_hse06_ev": 5.34, "below_conduction_edge_in_hse06_ev": 2.23}], "u_by_charge_in_hse06_ev": {"0": 1.07, "−1": 4.23}, "states_in_hse06": [{"charge": "+1", "unpaired_electrons": 0, "lowest_of_the_charges_tried_at_fermi_levels": "below 1.66 eV", "formation_energy_in_r2scan_ev": 6.86, "correction_included_in_hse06_ev": 0.61, "bonds_of_the_added_Bi": "O at 1.95, O at 1.96, O at 1.99, O at 2.00 Å", "unpaired_electrons_tried_in_either_method": [0], "starts": {"HSE06": 1, "r²SCAN": 9}, "largest_force_ev_per_angstrom": 0.018, "relaxed_positions_of_atoms_that_moved_over_0.15_angstrom": {"O1": [2.16, 9.92, 11.78], "O2": [2.23, 9.74, 4.06], "O3": [10.88, 2.03, 10.54], "O5": [5.99, 3.17, 6.07], "O8": [11.2, 9.18, 10.89], "O13": [10.45, 5.65, 7.02], "O17": [3.82, 6.5, 9.14], "O18": [0.08, 9.38, 2.6], "O19": [5.29, 1.78, 1.33], "O20": [6.45, 10.43, 9.73], "O22": [8.77, 4.63, 2.48], "O23": [4.11, 10.0, 8.95], "O26": [2.6, 10.83, 7.01], "O33": [1.75, 1.22, 7.61], "O34": [4.51, 4.23, 1.78], "O35": [8.71, 10.1, 11.44], "O36": [2.72, 0.67, 12.1], "O38": [0.5, 1.6, 1.37], "O39": [8.51, 1.31, 9.41], "O41": [9.1, 7.22, 2.12], "O43": [11.19, 4.51, 10.91], "O44": [3.61, 10.11, 1.86], "O45": [5.15, 8.26, 10.65], "O48": [3.14, 8.27, 7.34], "O51": [8.5, 5.93, 5.27], "O52": [2.0, 8.23, 9.79], "O56": [10.67, 1.83, 7.93], "O58": [6.38, 3.22, 11.05], "O59": [7.76, 2.67, 1.19], "O60": [2.85, 2.23, 1.92], "O61": [9.68, 2.15, 2.73], "O63": [8.93, 9.86, 2.17], "O64": [10.29, 11.47, 10.02], "O65": [1.21, 3.46, 8.9], "O66": [7.04, 0.77, 12.04], "O69": [4.53, 10.84, 11.41], "O71": [1.87, 3.05, 11.41], "Si77": [10.32, 10.46, 11.28], "Si79": [5.0, 9.81, 10.24], "Si85": [8.39, 3.08, 2.62], "Si88": [3.13, 10.6, 0.43], "Si90": [4.35, 2.71, 2.25], "Si92": [0.64, 3.39, 10.42], "Si94": [4.77, 6.67, 10.45], "Si96": [1.39, 9.56, 10.42], "Si98": [10.16, 1.26, 9.34], "Si99": [6.57, 1.98, 0.4], "Si102": [0.85, 2.55, 7.62]}}, {"charge": "0", "unpaired_electrons": 1, "carriers": "on or beside the defect", "lowest_of_the_charges_tried_at_fermi_levels": "above 1.66 eV and below 2.73 eV", "formation_energy_in_r2scan_ev": 7.57, "bonds_of_the_added_Bi": "O at 2.04, O at 2.07, O at 2.10, O at 2.11 Å", "atoms_with_most_spin": [{"atom": "O20", "spin": 0.31, "from_the_added_atom_angstrom": 2.1, "bonds": "Si at 1.61, Bi at 2.10 Å"}, {"atom": "O66", "spin": 0.29, "from_the_added_atom_angstrom": 2.1, "bonds": "Si at 1.62, Bi at 2.11 Å"}, {"atom": "Bi108", "spin": 0.23}], "unpaired_electrons_tried_in_either_method": [1], "starts": {"HSE06": 1, "r²SCAN": 18}, "largest_force_ev_per_angstrom": 0.017, "relaxed_positions_of_atoms_that_moved_over_0.15_angstrom": {"O1": [2.15, 9.89, 11.8], "O2": [2.27, 9.76, 4.05], "O3": [10.78, 2.16, 10.48], "O4": [1.22, 4.74, 4.01], "O6": [4.46, 8.45, 3.65], "O11": [3.86, 6.07, 11.75], "O14": [9.5, 5.99, 12.15], "O17": [3.74, 6.46, 9.17], "O18": [0.09, 9.44, 2.61], "O20": [6.51, 10.16, 9.79], "O22": [8.92, 4.74, 2.71], "O23": [4.1, 9.94, 8.95], "O24": [0.36, 2.23, 3.97], "O26": [2.6, 10.82, 7.01], "O33": [1.78, 1.22, 7.62], "O34": [4.51, 4.16, 1.8], "O35": [8.72, 10.35, 11.39], "O36": [2.67, 0.66, 12.03], "O37": [7.43, 2.83, 4.0], "O39": [8.52, 1.24, 9.27], "O41": [9.18, 7.27, 2.1], "O43": [11.22, 4.59, 10.87], "O44": [3.61, 10.19, 1.83], "O45": [4.99, 8.21, 10.73], "O47": [10.54, 11.61, 3.31], "O48": [3.09, 8.24, 7.35], "O55": [6.13, 0.78, 5.28], "O56": [10.7, 1.87, 7.88], "O59": [7.51, 3.15, 1.4], "O60": [2.88, 2.15, 1.88], "O61": [9.59, 2.18, 2.61], "O63": [8.94, 9.89, 2.17], "O65": [1.23, 3.48, 8.88], "O66": [7.67, 1.15, 12.26], "O67": [11.28, 5.67, 2.08], "O68": [4.81, 2.47, 3.76], "O69": [4.51, 10.83, 11.36], "O71": [1.83, 3.07, 11.39], "Si74": [10.99, 1.41, 2.78], "Si79": [5.02, 9.74, 10.24], "Si81": [6.08, 2.31, 4.75], "Si85": [8.38, 3.22, 2.74], "Si88": [3.11, 10.61, 0.38], "Si92": [0.61, 3.42, 10.38], "Si93": [3.72, 9.75, 7.41], "Si94": [4.69, 6.63, 10.48], "Si98": [10.13, 1.29, 9.28], "Si99": [6.7, 2.11, 0.5], "Si102": [0.87, 2.55, 7.61], "Si105": [10.46, 10.42, 2.21], "Bi108": [7.31, 11.74, 10.9]}}, {"charge": "−1", "unpaired_electrons": 0, "carriers": "on or beside the defect", "lowest_of_the_charges_tried_at_fermi_levels": "above 2.73 eV and below 6.96 eV", "formation_energy_in_r2scan_ev": 9.51, "correction_included_in_hse06_ev": 0.01, "bonds_of_the_added_Bi": "O at 2.04, O at 2.06, O at 2.09 Å", "other_minima": [{"uncorrected_energy_over_this_in_hse06_ev": 0.08, "unpaired_electrons": 0}], "unpaired_electrons_tried_in_either_method": [0, 2], "starts": {"HSE06": 2, "r²SCAN": 35}, "largest_force_ev_per_angstrom": 0.031, "relaxed_positions_of_atoms_that_moved_over_0.15_angstrom": {"O1": [2.0, 10.1, 11.72], "O2": [2.69, 9.22, 4.12], "O3": [10.75, 1.76, 10.67], "O4": [1.28, 4.61, 4.22], "O6": [5.23, 8.87, 3.46], "O7": [4.49, 11.17, 4.09], "O8": [11.06, 9.15, 10.98], "O9": [1.23, 7.12, 3.53], "O10": [1.15, 10.87, 9.31], "O11": [4.0, 6.22, 11.86], "O14": [9.64, 5.94, 12.12], "O15": [6.1, 6.42, 4.19], "O16": [7.72, 8.27, 3.72], "O17": [3.61, 6.48, 9.34], "O18": [0.49, 9.48, 2.69], "O19": [5.3, 1.77, 1.34], "O20": [6.53, 10.54, 10.0], "O21": [9.3, 9.48, 5.69], "O23": [4.16, 10.17, 8.94], "O26": [2.47, 10.58, 6.99], "O27": [4.62, 6.85, 2.2], "O29": [10.7, 10.65, 0.87], "O30": [0.38, 8.83, 5.26], "O32": [1.22, 6.61, 8.05], "O33": [1.71, 1.06, 7.25], "O34": [4.77, 4.26, 1.83], "O35": [8.83, 9.28, 12.38], "O36": [2.69, 0.76, 12.18], "O39": [8.42, 1.46, 9.21], "O41": [9.49, 7.1, 2.24], "O42": [0.63, 3.26, 6.47], "O43": [11.02, 4.32, 10.69], "O44": [3.51, 10.15, 1.84], "O45": [5.01, 8.36, 10.65], "O47": [10.74, 11.51, 3.51], "O48": [3.32, 8.2, 7.46], "O49": [6.94, 7.7, 1.65], "O52": [1.89, 8.4, 9.74], "O53": [10.61, 8.14, 7.61], "O56": [10.71, 1.2, 8.16], "O57": [2.43, 5.4, 1.97], "O58": [6.27, 3.51, 11.17], "O60": [2.88, 2.42, 1.88], "O62": [-0.12, 10.79, 6.96], "O63": [9.19, 9.68, 2.71], "O64": [9.58, 11.19, 10.5], "O65": [1.14, 3.06, 8.96], "O66": [6.92, 1.0, 11.55], "O67": [11.23, 5.15, 2.19], "O69": [4.39, 10.95, 11.37], "O71": [1.7, 3.06, 11.46], "O72": [7.09, 8.12, 6.1], "Si73": [8.43, 8.35, 2.03], "Si77": [9.98, 10.15, 11.69], "Si78": [1.92, 1.75, 0.77], "Si83": [3.96, 9.83, 3.34], "Si86": [6.99, 6.61, 5.52], "Si88": [3.03, 10.68, 0.41], "Si89": [1.22, 11.26, 7.73], "Si90": [4.4, 2.76, 2.24], "Si91": [10.71, 9.22, 6.41], "Si92": [0.46, 3.14, 10.43], "Si95": [0.29, 3.55, 4.93], "Si96": [1.17, 9.68, 10.41], "Si97": [1.19, 8.67, 3.89], "Si98": [9.89, 0.92, 9.56], "Si101": [1.19, 5.63, 2.96], "Si102": [0.67, 2.21, 7.68], "Si103": [7.84, 9.15, 5.08], "Si104": [5.94, 7.5, 2.94], "Si105": [10.63, 10.29, 2.45], "Si106": [3.95, 5.62, 1.49], "Bi108": [6.32, 12.62, 9.92]}}, {"charge": "−2", "unpaired_electrons": 1, "carriers": "on or beside the defect", "lowest_of_the_charges_tried_at_fermi_levels": "above 6.96 eV", "formation_energy_in_r2scan_ev": 15.44, "correction_included_in_hse06_ev": 0.91, "bonds_of_the_added_Bi": "O at 2.15, O at 2.19, O at 2.26 Å", "atoms_with_most_spin": [{"atom": "Bi108", "spin": 0.67}], "unpaired_electrons_tried_in_either_method": [1], "starts": {"HSE06": 1, "r²SCAN": 27}, "largest_force_ev_per_angstrom": 0.022, "relaxed_positions_of_atoms_that_moved_over_0.15_angstrom": {"O1": [1.94, 10.12, 11.73], "O2": [2.74, 9.13, 4.17], "O3": [11.13, 1.71, 10.81], "O4": [1.29, 4.61, 4.27], "O6": [5.22, 8.92, 3.27], "O7": [4.48, 11.13, 4.19], "O9": [1.23, 7.09, 3.55], "O10": [1.15, 10.9, 9.29], "O11": [3.9, 6.07, 11.82], "O12": [5.03, 10.23, 6.59], "O13": [10.38, 5.68, 6.97], "O14": [9.75, 5.98, 12.07], "O15": [6.04, 6.5, 4.13], "O16": [7.76, 8.31, 3.72], "O17": [3.52, 6.45, 9.32], "O18": [0.58, 9.47, 2.7], "O20": [6.53, 10.29, 10.11], "O21": [9.31, 9.53, 5.71], "O23": [4.12, 10.19, 9.06], "O26": [2.52, 10.66, 7.02], "O27": [4.61, 6.83, 2.06], "O29": [10.75, 10.67, 0.91], "O30": [0.39, 8.84, 5.27], "O31": [5.98, 5.94, 10.22], "O32": [1.22, 6.66, 7.95], "O33": [1.69, 1.12, 7.26], "O34": [4.81, 4.24, 1.81], "O35": [8.85, 9.35, 12.44], "O36": [2.66, 0.82, 12.06], "O38": [0.58, 1.72, 1.51], "O39": [8.66, 2.0, 9.74], "O40": [8.34, 4.02, 6.87], "O41": [9.49, 7.06, 2.23], "O42": [0.57, 3.31, 6.52], "O43": [11.01, 4.29, 10.63], "O44": [3.32, 10.3, 1.95], "O45": [4.84, 8.29, 10.72], "O47": [10.86, 11.52, 3.51], "O48": [3.32, 8.26, 7.5], "O49": [6.98, 7.68, 1.64], "O50": [8.38, 4.9, 10.13], "O51": [8.45, 5.99, 5.17], "O52": [1.81, 8.41, 9.74], "O53": [10.62, 8.22, 7.63], "O56": [10.72, 1.31, 8.3], "O57": [2.45, 5.34, 2.03], "O60": [2.97, 2.36, 1.89], "O61": [9.68, 2.01, 2.82], "O62": [-0.08, 10.85, 6.92], "O63": [9.3, 9.64, 2.77], "O64": [9.55, 11.37, 10.62], "O65": [1.27, 3.14, 8.97], "O66": [6.88, 0.87, 11.4], "O67": [11.24, 5.13, 2.21], "O71": [1.84, 3.26, 11.52], "O72": [7.12, 8.11, 6.08], "Si73": [8.47, 8.36, 2.07], "Si76": [9.84, 5.4, 10.59], "Si77": [9.97, 10.24, 11.72], "Si78": [1.99, 1.8, 0.75], "Si82": [9.34, 4.94, 6.0], "Si83": [3.93, 9.85, 3.35], "Si86": [6.97, 6.63, 5.44], "Si87": [10.99, 6.71, 8.05], "Si88": [2.98, 10.7, 0.43], "Si89": [1.24, 11.32, 7.74], "Si90": [4.51, 2.7, 2.18], "Si91": [10.73, 9.28, 6.41], "Si92": [0.62, 3.22, 10.46], "Si94": [4.6, 6.71, 10.52], "Si95": [0.28, 3.56, 4.96], "Si96": [1.13, 9.71, 10.4], "Si97": [1.23, 8.64, 3.92], "Si98": [9.98, 1.14, 9.78], "Si101": [1.2, 5.6, 2.99], "Si102": [0.68, 2.27, 7.74], "Si103": [7.87, 9.16, 5.07], "Si104": [5.88, 7.51, 2.83], "Si105": [10.72, 10.29, 2.47], "Si106": [3.93, 5.54, 1.45], "Bi108": [6.75, 12.41, 9.63]}}], "notes_on_the_results": {"warnings": ["HSE06 often shares a hole between two O in silica, as at five of our six sites of Al there, where spin resonance finds it on one."]}}